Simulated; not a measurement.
{"material": "amorphous SiO₂/largely crystalline HfO₂ with an oxide layer of 75% Sn and 25% Tc", "family": "dipole layers between amorphous silica and largely crystalline hafnia", "design": {"dopant": "Tc", "codopant": "Sn", "share": 75}, "added_cations_1e14_per_cm2": {"Sn": 5.44, "Tc": 1.81}, "method": "Learned potentials made this structure. NEP89 quenched the two films, and PET-MAD relaxed them, and then, with every mass set to 25 u, melted the middle of the stack at 5000 K, held it at 3200 K for 4.5 ps, cooled it to 1400 K in 9 ps and then to 100 K, and relaxed it. r²SCAN at 500 eV (PAW, Γ point, dipole correction) then relaxed it for up to 12 steps, towards 0.12 eV/Å. Atoms tagged 0 stayed where the potentials put them, and those tagged 2 moved as one body. The undoped stacks' and crystalline oxides' values were calculated beforehand in the DFT code, with the same PAW files. A threshold shift is the vacuum step of a blank, which is the same stack with a layer of HfO₂, less this stack's. In trials with Tc alone, no chain of bonds joined the silica to the hafnia in 8 of 11 cells. The shift of such a cell is that of two separate faces with the oxide between them, and not of a bonded gate stack.", "check_against_measurements": "This method missed its check: for six elements, differences between mean shifts were 0.32 V off, where 0.25 was allowed and predicting no change gives 0.44. That supports a large change's direction, and not its size. The other quantities are unchecked. No measured shift was compared for Sn. No measured shift was compared for Tc.", "limits": "There is no silicon channel, gate metal or fixed charge, and the layer was put at the interface by hand. The potentials have no explicit long-range electrostatics. PET-MAD's energies favour large dipoles more than r²SCAN's do, so it probably exaggerates differences between layers. The slab's free faces can set its gap. The melt's height is fixed by an assumed volume for each oxide, which the added thickness mostly repeats.", "note": "This is one small glass. Its step scatters from glass to glass by 0.6 to 1.2 V, depending on the layer, so only the mean of many is a prediction. A state's shares are as the DFT code divides it among the atoms, and another division would give other shares.", "zero_of_the_shifts": "The blank only adds HfO₂ to HfO₂, which should shift nothing, yet its vacuum step lies 0.26 ± 0.05 V from that of the stack with no layer, for an unknown cause. So the zero of these shifts is unsure by about that much, and those from the blank were mostly more negative than the measured ones.", "threshold_shift_of_all_cells_V": {"mean": 0.016, "standard_error": 0.079, "cells": 110, "mean_from_the_stack_with_no_layer": 0.303}, "left_out_of_the_mean_because": "the gap was under 0.2 eV", "r2SCAN": {"vacuum_step_hafnia_less_silica_eV": -2.417, "slab_gap_eV": 0.062, "highest_filled_state_shares": {"O": 0.95, "Si": 0.02, "Hf": 0.0, "Sn": 0.02, "Tc": 0.0}, "lowest_empty_state_shares": {"O": 0.46, "Si": 0.01, "Hf": 0.02, "Sn": 0.02, "Tc": 0.49}, "threshold_shift_V": 0.563, "largest_force_left_eV_per_angstrom": 0.49, "dopants": {"Sn": {"effective_coordination_number": 4.55, "oxygen_bond_angstrom": 2.001, "share_of_its_oxygens_on_Si": 0.5, "share_of_its_oxygens_on_Hf": 0.38}, "Tc": {"effective_coordination_number": 4.03, "oxygen_bond_angstrom": 1.735, "share_of_its_oxygens_on_Si": 0.11, "share_of_its_oxygens_on_Hf": 0.33}}, "Si_O_Si_bridges": 39, "oxygens_on_one_Si": 19, "O_O_bonds": 0}, "structure_from_the_learned_potentials": {"cell_angstrom": [10.5, 10.5, 30.0], "elements": "O O O O O O O O O O Si O O Si O Si O Si Si Si O O Si O Si Si O O O O O O O O O Si Si Si Si O O O O Si Si Si Si O O O O O O Si O Si Si Si O Si Si O O O Si O O O O O O O Hf O O Hf O O O Hf Hf O Hf O Hf Hf Hf Hf O Hf O O Hf O O O Hf Hf Hf O O O O O O O O O O O O Hf Hf O Hf Hf O O O Hf O O Hf O O O O O Hf O O O O O O Hf O O Hf O O O O Hf O O O O O O O O O O O O Sn Tc Tc O Sn O Sn Sn O Sn O O O O Sn", "tags": "000000101001100110010111001110000001011111110011010100101011101010111111111211222211112211212122112222211112221211221211111121212122122122112222111111111111111111111111111", "positions_angstrom": [[5.554, 1.892, 6.137], [6.562, 4.452, 5.629], [10.26, 9.547, 7.574], [0.335, 1.472, 8.693], [4.855, 10.169, 7.501], [3.696, 0.195, 5.161], [5.222, 7.634, 11.179], [0.95, 10.071, 5.248], [1.012, 9.787, 12.828], [6.982, 8.707, 7.602], [5.445, 3.518, 6.431], [6.602, 7.001, 15.053], [4.884, 2.807, 11.01], [2.313, 3.588, 6.065], [0.058, 5.784, 7.84], [2.501, 5.469, 10.797], [2.546, 6.316, 12.187], [0.138, 5.9, 6.225], [1.889, 1.726, 8.297], [7.725, 7.811, 15.84], [4.656, 7.613, 8.407], [10.272, 3.742, 9.692], [4.551, 7.914, 19.96], [7.327, 3.66, 10.111], [2.177, 0.62, 5.621], [10.296, 10.442, 8.903], [6.754, 3.852, 12.696], [8.597, 4.273, 15.2], [7.187, 1.579, 11.391], [8.821, 9.131, 5.544], [3.919, 3.954, 5.973], [5.776, 3.847, 8.021], [0.394, 7.495, 5.876], [2.238, 0.575, 7.229], [6.264, 9.827, 5.361], [5.504, 9.232, 11.304], [7.304, 8.705, 5.989], [3.28, 2.508, 10.956], [10.384, 5.317, 9.38], [9.915, 7.979, 11.859], [8.78, 0.45, 9.286], [6.316, 5.875, 9.784], [1.167, 7.255, 14.269], [1.47, 5.979, 13.348], [7.601, 5.665, 6.071], [6.919, 4.729, 8.825], [7.648, 0.517, 12.546], [2.708, 1.742, 12.246], [7.612, 5.646, 7.694], [3.781, 5.755, 9.916], [9.173, 5.46, 5.625], [9.119, 10.489, 12.121], [2.057, 3.175, 7.612], [10.387, 9.056, 6.032], [0.434, 9.771, 10.226], [5.102, 0.3, 6.017], [4.998, 6.761, 9.817], [5.566, 8.991, 8.367], [8.145, 3.359, 7.725], [10.343, 9.51, 11.755], [6.452, 3.028, 11.382], [7.103, 7.134, 5.534], [7.222, 8.662, 17.21], [1.957, 2.213, 5.198], [9.416, 6.446, 11.861], [1.336, 4.87, 5.715], [5.958, 9.617, 9.797], [4.065, 9.891, 11.537], [2.469, 3.893, 11.055], [9.212, 6.018, 10.298], [2.846, 1.698, 9.598], [10.008, 4.054, 19.099], [1.2, 2.854, 19.524], [0.473, 3.437, 16.739], [8.218, 6.69, 21.169], [1.198, 6.989, 23.307], [3.58, 6.893, 19.08], [0.947, 9.084, 16.767], [8.197, 5.624, 24.783], [9.948, 4.324, 24.412], [4.7, 1.74, 23.31], [4.7, 5.621, 24.779], [10.06, 5.5, 20.684], [8.418, 9.38, 20.27], [2.689, 6.0, 17.382], [9.48, 4.918, 17.256], [6.446, 9.573, 24.409], [6.45, 4.328, 24.41], [3.74, 9.133, 20.528], [6.469, 0.077, 20.76], [6.446, 8.1, 23.017], [1.215, 4.161, 21.069], [1.197, 1.738, 23.311], [1.147, 6.676, 21.111], [1.196, 8.429, 24.832], [8.196, 0.371, 24.786], [2.878, 9.49, 16.4], [10.03, 0.067, 20.711], [9.946, 9.575, 24.41], [2.949, 2.85, 23.025], [9.948, 2.85, 23.024], [8.195, 8.43, 24.829], [4.701, 3.18, 24.836], [6.001, 4.061, 15.243], [0.742, 6.045, 16.823], [6.865, 0.954, 18.949], [4.801, 1.118, 21.126], [4.694, 0.371, 24.782], [9.948, 8.1, 23.02], [2.948, 8.102, 23.02], [8.75, 6.693, 16.515], [8.197, 6.988, 23.304], [2.875, 5.398, 20.664], [10.005, 1.467, 19.207], [4.697, 6.989, 23.305], [2.949, 4.324, 24.412], [1.137, 9.668, 20.294], [1.198, 5.62, 24.78], [0.07, 5.536, 12.642], [7.886, 7.607, 19.348], [1.226, 5.959, 10.001], [3.727, 4.624, 16.396], [0.041, 7.742, 15.772], [2.229, 4.8, 14.238], [8.198, 3.181, 24.836], [5.993, 8.733, 19.675], [9.945, 5.572, 22.824], [3.463, 9.99, 14.63], [8.198, 1.738, 23.311], [7.874, 4.006, 20.552], [1.197, 3.178, 24.839], [2.94, 0.322, 22.825], [1.139, 1.568, 21.236], [2.948, 5.573, 22.825], [9.943, 0.322, 22.826], [2.803, 0.347, 20.624], [4.697, 8.429, 24.833], [6.445, 0.323, 22.825], [6.274, 5.166, 20.764], [2.286, 4.597, 18.867], [1.195, 0.37, 24.784], [6.449, 5.573, 22.822], [6.45, 2.851, 23.022], [2.946, 9.576, 24.41], [4.024, 2.682, 14.242], [4.295, 9.933, 17.706], [4.78, 6.838, 21.198], [9.325, 1.296, 16.062], [7.678, 1.313, 13.933], [6.495, 6.222, 19.118], [8.861, 8.664, 15.08], [6.121, 1.288, 16.149], [0.503, 2.307, 14.124], [8.043, 3.34, 17.497], [3.242, 7.574, 16.384], [4.546, 4.277, 20.684], [7.442, 2.57, 15.494], [4.019, 4.293, 14.65], [0.384, 1.976, 15.756], [4.734, 5.384, 13.545], [2.824, 10.435, 12.881], [9.469, 6.446, 18.918], [8.291, 2.517, 19.318], [7.112, 5.303, 14.03], [1.706, 0.993, 16.222], [8.862, 2.427, 9.176], [2.628, 1.583, 19.101], [8.096, 1.368, 21.153], [6.591, 9.751, 12.401], [8.071, 6.359, 12.713], [6.145, 10.37, 17.415]]}, "structure_after_r2SCAN": {"cell_angstrom": [10.5, 10.5, 30.0], "elements": "O O O O O O O O O O Si O O Si O Si O Si Si Si O O Si O Si Si O O O O O O O O O Si Si Si Si O O O O Si Si Si Si O O O O O O Si O Si Si Si O Si Si O O O Si O O O O O O O Hf O O Hf O O O Hf Hf O Hf O Hf Hf Hf Hf O Hf O O Hf O O O Hf Hf Hf O O O O O O O O O O O O Hf Hf O Hf Hf O O O Hf O O Hf O O O O O Hf O O O O O O Hf O O Hf O O O O Hf O O O O O O O O O O O O Sn Tc Tc O Sn O Sn Sn O Sn O O O O Sn", "tags": "000000101001100110010111001110000001011111110011010100101011101010111111111211222211112211212122112222211112221211221211111121212122122122112222111111111111111111111111111", "positions_angstrom": [[5.554, 1.892, 6.137], [6.562, 4.452, 5.629], [10.26, 9.547, 7.574], [0.335, 1.472, 8.693], [4.855, 10.169, 7.501], [3.696, 0.195, 5.161], [5.112, 7.647, 11.177], [0.95, 10.071, 5.248], [1.023, 9.353, 12.706], [6.982, 8.707, 7.602], [5.445, 3.518, 6.431], [6.151, 6.866, 14.891], [4.77, 2.488, 11.225], [2.313, 3.588, 6.065], [0.058, 5.784, 7.84], [2.441, 5.406, 10.86], [2.334, 6.272, 12.252], [0.138, 5.9, 6.225], [1.889, 1.726, 8.297], [7.235, 7.588, 15.813], [4.656, 7.613, 8.407], [10.329, 3.669, 9.878], [3.786, 7.419, 19.853], [7.079, 3.689, 10.337], [2.177, 0.62, 5.621], [10.296, 10.442, 8.903], [6.531, 3.471, 12.968], [8.14, 4.121, 15.204], [7.296, 1.527, 11.444], [8.821, 9.131, 5.544], [3.919, 3.954, 5.973], [5.776, 3.847, 8.021], [0.394, 7.495, 5.876], [2.238, 0.575, 7.229], [6.264, 9.827, 5.361], [5.511, 9.213, 11.296], [7.304, 8.705, 5.989], [3.15, 2.365, 11.046], [10.34, 5.224, 9.36], [9.573, 7.889, 11.79], [8.783, 0.459, 9.34], [6.283, 5.91, 9.744], [0.776, 7.106, 14.325], [1.181, 5.916, 13.326], [7.601, 5.665, 6.071], [6.919, 4.729, 8.825], [7.69, 0.38, 12.578], [2.369, 1.535, 12.204], [7.612, 5.646, 7.694], [3.731, 5.758, 10.016], [9.173, 5.46, 5.625], [9.203, 10.447, 12.216], [2.057, 3.175, 7.612], [10.387, 9.056, 6.032], [0.359, 9.663, 10.205], [5.102, 0.3, 6.017], [4.949, 6.753, 9.81], [5.566, 8.991, 8.367], [8.199, 3.569, 8.213], [10.264, 9.331, 11.706], [6.315, 2.857, 11.491], [7.103, 7.134, 5.534], [6.61, 8.434, 17.108], [1.957, 2.213, 5.198], [9.16, 6.322, 11.775], [1.336, 4.87, 5.715], [5.965, 9.604, 9.799], [4.178, 10.04, 11.613], [2.517, 3.838, 11.205], [9.093, 5.902, 10.205], [2.82, 1.68, 9.61], [9.163, 3.592, 19.066], [0.417, 2.368, 19.355], [-0.032, 2.809, 16.993], [7.388, 6.168, 21.067], [0.371, 6.463, 23.22], [2.858, 6.352, 18.974], [0.53, 8.679, 16.759], [7.371, 5.097, 24.696], [9.121, 3.798, 24.325], [3.874, 1.214, 23.223], [3.874, 5.094, 24.692], [9.305, 5.032, 20.622], [7.619, 8.905, 20.194], [2.106, 5.461, 17.285], [8.888, 4.554, 17.2], [5.619, 9.046, 24.322], [5.624, 3.801, 24.323], [2.865, 8.626, 20.231], [5.673, -0.368, 20.639], [5.62, 7.574, 22.93], [0.435, 3.68, 20.935], [0.37, 1.212, 23.224], [0.361, 6.197, 21.041], [0.37, 7.903, 24.745], [7.369, -0.155, 24.699], [2.441, 8.936, 16.179], [9.216, -0.392, 20.632], [9.119, 9.048, 24.323], [2.122, 2.323, 22.938], [9.122, 2.324, 22.937], [7.368, 7.903, 24.742], [3.875, 2.654, 24.749], [5.554, 4.0, 15.298], [0.134, 5.573, 16.711], [6.098, 0.56, 18.804], [3.97, 0.586, 21.029], [3.868, -0.156, 24.695], [9.121, 7.574, 22.933], [2.121, 7.575, 22.933], [8.147, 6.42, 16.55], [7.371, 6.462, 23.218], [2.088, 4.912, 20.574], [9.221, 0.97, 19.084], [3.87, 6.462, 23.218], [2.122, 3.798, 24.325], [0.294, 9.146, 20.295], [0.372, 5.093, 24.693], [-0.176, 5.45, 12.578], [7.118, 7.145, 19.274], [1.174, 5.851, 10.026], [3.268, 4.108, 16.382], [-0.464, 7.394, 15.8], [1.89, 4.687, 14.217], [7.372, 2.655, 24.749], [5.232, 8.24, 19.693], [9.118, 5.045, 22.737], [3.309, 9.496, 14.52], [7.371, 1.211, 23.224], [6.905, 3.442, 20.337], [0.371, 2.652, 24.752], [2.114, -0.204, 22.738], [0.314, 1.094, 21.134], [2.121, 5.047, 22.738], [9.117, -0.204, 22.739], [1.962, -0.177, 20.528], [3.871, 7.902, 24.746], [5.618, -0.204, 22.738], [5.465, 4.707, 20.657], [1.545, 4.11, 18.759], [0.368, -0.157, 24.697], [5.623, 5.046, 22.735], [5.624, 2.325, 22.935], [2.12, 9.049, 24.323], [3.699, 2.522, 14.084], [3.754, 9.515, 17.513], [3.938, 6.374, 21.124], [9.231, 0.496, 16.094], [7.592, 1.075, 14.023], [5.686, 5.803, 19.018], [8.432, 8.388, 15.096], [5.558, 1.063, 15.856], [-0.097, 2.126, 14.261], [7.527, 2.816, 17.266], [2.776, 7.003, 16.298], [3.743, 3.806, 20.62], [6.885, 2.428, 15.302], [3.634, 4.099, 14.606], [0.058, 1.481, 15.787], [4.407, 5.155, 13.488], [2.729, 10.24, 12.844], [8.756, 6.004, 18.876], [7.544, 2.041, 19.142], [6.742, 5.186, 13.982], [1.514, 0.56, 15.865], [8.8, 2.417, 9.573], [1.793, 1.035, 18.981], [7.292, 0.89, 21.059], [6.674, 9.62, 12.359], [7.801, 6.087, 12.598], [5.52, 10.149, 17.128]]}, "run_times": ["melt and quench of 2 cells with the learned potential PET-MAD, 64 runs (171 atoms): 4,347 to 7,940 s each on 4 vCPUs (AMD EPYC).", "r²SCAN relaxation, 126 runs (171 atoms): 133 to 1,594 s each on 16 vCPUs (AMD EPYC, Intel Xeon).", "HSE06 single point, 4 runs (171 atoms): 742 to 1,314 s each on 16 vCPUs (AMD EPYC)."]}